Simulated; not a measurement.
{"formula": "BaMg3Pt2", "space_group": "C2/m", "property": "plasma frequency and Fermi velocity", "method": {"name": "r²SCAN", "program": "The DFT code and BoltzTraP2 26.3.1", "known_error": "In our tests on 28 metals, its plasma frequencies missed the measured ones by 13% in the median and were mostly too high, most of all in the magnets Fe and FeSn, at 1.7 and 2.6 times the measured."}, "notes": ["BoltzTraP2 interpolated the bands from 10310 irreducible k-points. The sums over the Fermi surface are at 300 K, without spin–orbit coupling. The plasma frequency is Drude's, unscreened. All electrons are taken to have one mean free path λ, which isn't calculated. Correlations that make electrons heavier are left out."], "structure": {"cell": {"a": 17.83, "b": 4.338, "c": 10.979, "beta": 105.61}, "sites": [["Ba", "2a", 0, 0, 0], ["Ba", "4i", 0.1558, 0, 0.711], ["Mg", "2d", 0, 0.5, 0.5], ["Mg", "4i", 0.0506, 0, 0.3422], ["Mg", "4i", 0.2185, 0, 0.4028], ["Mg", "4i", 0.321, 0, 0.0248], ["Mg", "4i", 0.3692, 0, 0.7842], ["Pt", "4i", 0.1958, 0, 0.1384], ["Pt", "4i", 0.3638, 0, 0.5473], ["Pt", "4i", 0.4733, 0, 0.2245]], "relaxed_in": "r²SCAN", "starting_structure": "a calculated one from the Alexandria database"}, "values": {"plasma_frequency_eV": 2.95, "rms_fermi_velocity_1e5_m_per_s": 4.39, "resistivity_times_mean_free_path_1e-16_ohm_m2": 26.6, "lowest_plasma_frequency_eV": 2.56, "highest_plasma_frequency_eV": 3.36, "resistivity_times_mean_free_path_along_best_axis_1e-16_ohm_m2": 21.4, "resistivity_times_mean_free_path_along_worst_axis_1e-16_ohm_m2": 33.3}, "ground_state": {"method": "r²SCAN", "program": "dft", "energy_above_hull_meV_per_atom": 28, "magnetic_order": "none"}, "notes_on_the_results": {"notes": ["The plasma frequency is 3.36 eV along b, 2.88 at 17° from [10−1] and 2.56 at 11° from [101], with a root mean square of 2.95. On their own k-mesh, these sums have 0.39 states per eV and atom at the Fermi level.", "The resistivity times λ is 21.4 × 10⁻¹⁶ Ω m² along b, 27.9 at 17° from [10−1] and 33.3 at 10° from [101], with a harmonic mean of 26.6."]}, "run_times": {"this_property": ["r²SCAN single point with band energies, 26 runs (18 atoms, 120 k-points): from 12 s (bands at 64 k-points) to 87 s (bands at 859 k-points) on 16 vCPUs, summing to 26 min.", "BoltzTraP2, band interpolation and Boltzmann transport, 4 runs (18 atoms): from 2 s (9 bands, 64 irreducible k-points) to 7 s (10 bands, 1,130 irreducible k-points) on 4 vCPUs (Intel Xeon), summing to 15 s.", "BoltzTraP2, band interpolation and Boltzmann transport, 2 runs (18 atoms, 10 bands): 26 s (3,326 irreducible k-points) and 6.2 min (10,310 irreducible k-points) on 32 vCPUs.", "Together these used 11 vCPU-hours."]}}